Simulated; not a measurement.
{"formula": "MgTi3", "space_group": "P-6m2", "property": "plasma frequency and Fermi velocity", "method": {"name": "r²SCAN", "program": "The DFT code and BoltzTraP2 26.3.1", "known_error": "In our tests on 28 metals, its plasma frequencies missed the measured ones by 13% in the median and were mostly too high, most of all in the magnets Fe and FeSn, at 1.7 and 2.6 times the measured."}, "notes": ["BoltzTraP2 interpolated the bands from 1610 irreducible k-points. The sums over the Fermi surface are at 300 K, without spin–orbit coupling, averaged over magnetic domains. The plasma frequency is Drude's, unscreened. All electrons are taken to have one mean free path λ, which isn't calculated. Correlations that make electrons heavier are left out.", "These are the figures of the magnetic order that is given, and can change much with that order."], "caution": "The crystal's structure or ground state is in some doubt; see the notes after the results.", "structure": {"cell": {"a": 2.964, "c": 9.699}, "sites": [["Mg", "1a", 0, 0, 0], ["Ti", "1b", 0, 0, 0.5], ["Ti", "2h", "1/3", "2/3", 0.2673]], "relaxed_in": "r²SCAN", "starting_structure": "a calculated one from the Open Quantum Materials Database"}, "values": {"plasma_frequency_eV": 2.73, "rms_fermi_velocity_1e5_m_per_s": 2.45, "resistivity_times_mean_free_path_1e-16_ohm_m2": 17.4, "lowest_plasma_frequency_eV": 1.87, "highest_plasma_frequency_eV": 3.07, "resistivity_times_mean_free_path_along_best_axis_1e-16_ohm_m2": 14.0, "resistivity_times_mean_free_path_along_worst_axis_1e-16_ohm_m2": 33.3}, "ground_state": {"method": "r²SCAN", "program": "dft", "energy_above_hull_meV_per_atom": 103, "magnetic_order": "antiferromagnetic", "kind_of_order_is_decided_in_this_method": false}, "notes_on_the_results": {"notes": ["The plasma frequency is 3.07 eV in the ab plane and 1.87 along c, with a root mean square of 2.73. On their own k-mesh, these sums have 0.87 states per eV and atom at the Fermi level.", "The resistivity times λ is 14.0 × 10⁻¹⁶ Ω m² in the ab plane and 33.3 along c, with a harmonic mean of 17.4.", "The remaining notes are on the crystal's structure and ground state.", "Learned potentials relaxed some other structures of this formula and put them higher, and DFT didn't calculate them, so one may still be lower.", "The magnetic order is undecided, since the lowest states are too close to rank with confidence. DFT often gives a metal weak moments that the real one lacks, so this one's may not be real.", "In its magnetic order, a distortion strains the crystal by up to 1.7% and shifts atoms by up to 0.06 Å, which is averaged out in the structure that is given."]}, "run_times": {"this_property": ["r²SCAN single point with band energies, 8 runs (8 atoms, 2,304 k-points, spin-polarised): from 46 s (bands at 98 k-points) to 72 s (bands at 805 k-points) on 16 vCPUs (AMD EPYC), summing to 8.1 min.", "BoltzTraP2, band interpolation and Boltzmann transport, 4 runs (8 atoms, 16 bands): from 6 s (98 irreducible k-points) to 20 s (1,610 irreducible k-points) on 4 vCPUs (AMD EPYC), summing to 42 s.", "Together these used 2.2 vCPU-hours."]}}